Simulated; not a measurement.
{"formula": "B6O", "space_group": "R-3m", "property": "lattice thermal conductivity", "of": {"temperature_K": 300}, "method": {"name": "the phonons' Boltzmann equation with three-phonon, four-phonon and isotope scattering, and wave-like tunnelling between branches, on forces from r²SCAN", "program": "The DFT code, phono3py 4.13 and FourPhonon 1.3, with our own scripts for the force constants", "known_error": "In our test of r²SCAN near 300 K on 44 crystals that are bonded in three dimensions, it lay typically 13% above single crystals' measured values and 50% above polycrystals', and one in ten was off by a factor of 2."}, "notes": ["The conductivity is a mean over directions, for the perfect lattice as it is at 0 K, whether or not that survives to this temperature.", "The force constants were fitted to the forces in 86 randomly displaced supercells, with Born charges found by perturbation theory with r²SCAN.", "The strongest bonds set the cubic forces' share, which says little of a loosely held atom.", "The carriers' medians are weighted by the heat that each mode carries, and that of the free path needn't be the product of the other two. These medians follow whichever modes still carry the heat, so more scattering can raise them.", "Branches are counted from the lowest at each wavevector.", "The phonons' mesh has 729 wavevectors, and a listed mode's share of the heat is that of all its equivalent wavevectors together. The modes nearest Γ also stand for the longer waves that the mesh misses, so their shares, and those of the lowest frequencies, depend on the mesh.", "The grains' walls are taken to scatter every phonon. The values by axis within one grain have the bulk crystal's tunnelling.", "An element's sites are numbered in the order in which the structure lists them.", "Wavevectors q are in the reciprocal axes of the conventional cell.", "The remaining notes are on the crystal's structure and ground state.", "The gap in r²SCAN is typically 20 to 30% too narrow, by our tests."], "structure": {"cell": {"a": 5.372, "c": 12.28}, "sites": [["B", "18h", 0.1105, 0.8895, 0.3875], ["B", "18h", 0.1581, 0.8419, 0.1404], ["O", "6c", 0, 0, 0.1218]], "relaxed_in": "r²SCAN", "starting_structure": "a measured one from the Crystallography Open Database"}, "values": {"conductivity_W_per_m_K": 250, "conductivity_by_axis_W_per_m_K": {"a": 270, "b": 270, "c": 200}, "isotopically_pure_conductivity_W_per_m_K": 280, "conductivity_in_100_nm_grains_W_per_m_K": 51, "conductivity_by_axis_within_one_100_nm_grain_W_per_m_K": {"a": 56, "b": 56, "c": 40}, "frequency_below_which_heat_is_carried_in_100_nm_grains_cm-1": {"50%": 278, "90%": 530}, "percent_of_heat_by_the_lowest_three_branches_in_100_nm_grains": 67, "lattice_thermal_diffusivity_mm2_per_s": 110, "isochoric_heat_capacity_MJ_per_m3_K": 2.31, "heat_carriers": {"median_free_path_nm": 740, "median_speed_km_per_s": 8.3, "median_lifetime_ps": 80, "percent_of_heat_capacity_that_carries_half_the_heat": 0.78}, "frequency_below_which_heat_is_carried_cm-1": {"50%": 158, "90%": 335}, "percent_of_heat_by_frequency_cm-1": {"0 to 100": 17, "100 to 150": 27, "150 to 200": 17, "200 to 250": 16, "250 to 300": 8, "300 to 350": 5, "350 to 400": 3, "400 to 450": 2, "over 450": 4}, "percent_of_heat_by_branch": {"1": 31, "2": 33, "3": 27, "4": 2, "5": 2, "6": 2, "7 to 42": 4}, "modes_that_carry_the_most_heat": [{"branch": 3, "at": "q = (1/9, 0, 0)", "equivalent_wavevectors": 6, "frequency_cm-1": 122, "speed_km_per_s": 15, "lifetime_ps": 160, "percent_of_heat": 7.7}, {"branch": 1, "at": "q = (1/9, 0, 0)", "equivalent_wavevectors": 6, "frequency_cm-1": 67, "speed_km_per_s": 8.3, "lifetime_ps": 420, "percent_of_heat": 6.5}, {"branch": 2, "at": "q = (1/9, 0, 0)", "equivalent_wavevectors": 6, "frequency_cm-1": 76, "speed_km_per_s": 9.5, "lifetime_ps": 300, "percent_of_heat": 6.1}, {"branch": 3, "at": "q = (1/9, 0, 1/3)", "equivalent_wavevectors": 6, "frequency_cm-1": 163, "speed_km_per_s": 13, "lifetime_ps": 84, "percent_of_heat": 3.0}, {"branch": 1, "at": "q = (1/9, 0, 1/3)", "equivalent_wavevectors": 6, "frequency_cm-1": 101, "speed_km_per_s": 8.4, "lifetime_ps": 190, "percent_of_heat": 2.9}, {"branch": 3, "at": "q = (0, 1/9, 1/3)", "equivalent_wavevectors": 6, "frequency_cm-1": 157, "speed_km_per_s": 13, "lifetime_ps": 86, "percent_of_heat": 2.9}, {"branch": 1, "at": "q = (0, 1/9, 1/3)", "equivalent_wavevectors": 6, "frequency_cm-1": 113, "speed_km_per_s": 9.2, "lifetime_ps": 160, "percent_of_heat": 2.9}, {"branch": 2, "at": "q = (0, 0, 1/3)", "equivalent_wavevectors": 2, "frequency_cm-1": 76, "speed_km_per_s": 8.2, "lifetime_ps": 370, "percent_of_heat": 2.4}], "heat_capacity_weighted_anharmonic_linewidth_percent_of_frequency": 0.12, "cubic_forces_at_classical_thermal_displacements_percent_of_harmonic": 11, "four_phonon_percent_of_heat_carrying_phonons_scattering": 1, "tunnelling_percent_of_conductivity": 0}, "ground_state": {"method": "r²SCAN", "program": "dft", "energy_above_hull_meV_per_atom": 0, "magnetic_order": "none"}, "notes_on_the_results": {"notes": ["The conductivity would be 1% higher without four-phonon scattering, and unchanged in the relaxation-time approximation.", "Our own correction for the longest sound waves, which phono3py's mesh samples poorly, gives 18% of the conductivity.", "By the fitted force constants, the lowest optical mode at Γ is 383 cm⁻¹, moving the atoms mostly along c, with 94% of its kinetic energy on O; and the lowest mode of the waves that double the cell, at q = (0, 1/2, 1), is 272 cm⁻¹, with 54% of its kinetic energy on O and 46% on B (24% on B1 and 21% on B2).", "A separate calculation of its harmonic spectrum, by frozen waves, found no imaginary mode at its own wavevectors."]}, "run_times": {"this_property": ["Drawing of randomly displaced supercells: 2 s on 4 vCPUs (AMD EPYC).", "r²SCAN single point, 40 runs: from 5 s (70 atoms, 9 k-points) to 11 s (70 atoms, 16 k-points) on 16 vCPUs, summing to 4.7 min.", "r²SCAN single point, 50 runs: from 7 s (42 atoms, 12 k-points) to 21 s (56 atoms, 12 k-points) on 4 vCPUs (AMD EPYC), summing to 11 min.", "r²SCAN DFPT permittivity and Born charges with their ground state (14 atoms, 175 k-points, further k-points of its own for the field's response): 17 s on 4 vCPUs (Intel Xeon 6975P-C).", "phono3py and FourPhonon, phonon Boltzmann transport with three-phonon scattering and randomly sampled four-phonon processes, after a fit of force constants to given forces (14 atoms, 729 three-phonon q-points): 5.3 min on 16 vCPUs (AMD EPYC).", "Together these used 3.4 vCPU-hours."]}}